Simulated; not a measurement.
{"formula": "KBaYSi2O7", "space_group": "P2_1/c", "property": "electric field gradients and quadrupole couplings", "method": {"name": "r²SCAN", "program": "dft", "known_error": "In our tests on 74 crystals, 83 quadrupole couplings of various elements lay typically 10% from the measured ones, and within 25% four times in five, though small ones can be far off."}, "notes": ["The gradients are for atoms at rest. Vzz is the tensor's principal value of largest size. A coupling is the size of eQVzz/h, for the isotope's tabulated quadrupole moment Q (Stone, IAEA, INDC(NDS)-0833, 2021). A site's number counts its element's sites in the structure's order.", "The remaining notes are on the crystal's structure and ground state.", "The gap in r²SCAN is typically 20 to 30% too narrow, by our tests."], "values": {"sites": {"K": {"Vzz_1e21_V_per_m2": -1.97, "asymmetry": 0.78, "Vzz_axis": "at 16° to its shortest bond (to O)", "isotope": "39K", "quadrupole_coupling_size_MHz": 2.87, "highest_NQR_line_MHz": 1.57}, "Ba": {"Vzz_1e21_V_per_m2": -7.34, "asymmetry": 0.35, "isotope": "137Ba", "quadrupole_coupling_size_MHz": 41.9, "highest_NQR_line_MHz": 21.4}, "Y": {"Vzz_1e21_V_per_m2": -2.14, "asymmetry": 0.57}, "Si1": {"Vzz_1e21_V_per_m2": 2.56, "asymmetry": 0.38}, "Si2": {"Vzz_1e21_V_per_m2": 2.55, "asymmetry": 0.21}, "O1": {"Vzz_1e21_V_per_m2": 4.18, "asymmetry": 0.21, "isotope": "17O", "quadrupole_coupling_size_MHz": 2.59, "highest_NQR_line_MHz": 0.769}, "O2": {"Vzz_1e21_V_per_m2": 6.57, "asymmetry": 0.5, "isotope": "17O", "quadrupole_coupling_size_MHz": 4.07, "highest_NQR_line_MHz": 1.17}, "O3": {"Vzz_1e21_V_per_m2": 4.47, "asymmetry": 0.1, "isotope": "17O", "quadrupole_coupling_size_MHz": 2.77, "highest_NQR_line_MHz": 0.828}, "O4": {"Vzz_1e21_V_per_m2": 4.09, "asymmetry": 0.01, "isotope": "17O", "quadrupole_coupling_size_MHz": 2.53, "highest_NQR_line_MHz": 0.759}, "O5": {"Vzz_1e21_V_per_m2": 3.99, "asymmetry": 0.04, "isotope": "17O", "quadrupole_coupling_size_MHz": 2.47, "highest_NQR_line_MHz": 0.741}, "O6": {"Vzz_1e21_V_per_m2": 4.04, "asymmetry": 0.11, "isotope": "17O", "quadrupole_coupling_size_MHz": 2.5, "highest_NQR_line_MHz": 0.748}, "O7": {"Vzz_1e21_V_per_m2": 4.33, "asymmetry": 0.18, "isotope": "17O", "quadrupole_coupling_size_MHz": 2.68, "highest_NQR_line_MHz": 0.798}}}, "structure": {"cell": {"a": 9.78, "b": 5.729, "c": 14.237, "beta": 117.01}, "sites": [["K", "4e", 0.0041, 0.2347, 0.1351], ["Ba", "4e", 0.4648, 0.2309, 0.328], ["Y", "4e", 0.2612, 0.2406, 0.5218], ["Si", "4e", 0.171, 0.7447, 0.1464], ["Si", "4e", 0.3265, 0.7287, 0.3786], ["O", "4e", 0.0088, 0.2404, 0.4361], ["O", "4e", 0.1777, 0.7029, 0.7638], ["O", "4e", 0.2577, 0.0013, 0.6513], ["O", "4e", 0.2639, 0.5395, 0.6271], ["O", "4e", 0.2998, 0.0347, 0.9083], ["O", "4e", 0.3239, 0.5807, 0.9612], ["O", "4e", 0.4798, 0.7431, 0.3613]], "relaxed_in": "r²SCAN", "starting_structure": "a measured one from the Crystallography Open Database"}, "ground_state": {"method": "r²SCAN", "program": "dft", "energy_above_hull_meV_per_atom": 0, "magnetic_order": "none"}, "run_times": {"this_property": ["r²SCAN single point with electric field gradients (48 atoms, 60 k-points): 22 s on 16 vCPUs (AMD EPYC)."]}}